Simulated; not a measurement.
{"material": "ZnO with Co on 16.7% of the cation sites, stress-free", "series": ["ZnO with 8 X on cation sites, in a cell of 48 formula units, stress-free: the element X changes", "ZnO with n Co on cation sites, in a cell of 48 formula units, stress-free: the number n changes"], "method": "Plane-wave PAW DFT in our DFT code, with static nuclei, in a neutral periodic cell of 48 formula units, Zn40Co8O48. Structures were searched with the learned potential PET-MAD, which also proposed the steps, and relaxed on r²SCAN+rVV10's forces at the k-point (¼, ¼, ¼). Values in r²SCAN, PBEsol and LDA are each relaxed again in that functional, on its own lattice, and HSE06's are single points on the r²SCAN+rVV10 structures. Energies, gaps and charges are taken on four k-points that include Γ, after a search for lower electronic states, which also tries spin in the main method, and in the others if the gap is narrow. A gap is between the last filled and the first empty level there, a defect's included. The smooth cutoff is centred at 570 eV, or 510 eV in HSE06. The cell's size and c/a are free, and it keeps its hexagonal shape. The cations are in one fixed quasi-random arrangement. The moments of Co start high and parallel, and there is no Hubbard U. The search for lower states seldom changes that order, though opposed moments can lie lower, and by unlike amounts in different structures. Coordinations are Hoppe's effective ones, with their weighted bond lengths. The dopants' and vacancies' sites aren't searched again in the reversed state, so it can differ in energy. Uniform reversal is a climbing elastic band on which the columns of atoms along c are held in step. The atoms are otherwise free. A barrier is its top over the starting state. That top wasn't tested for a second unstable direction, so a lower way may lie beside it. The polarisation is half the charge that a reversal moves along c, by Berry phases. Those phases, and the images' and the reversed state's energies, are at (¼, ¼, ¼). The steepest slope is the field along c at which the band's own path would run downhill throughout. Nothing is relaxed in a field, so it only estimates the intrinsic coercive field. Real films switch by nuclei and moving walls, at lower fields. The free path holds no atoms, and its barrier depends on the cell's size. It was searched with PET-MAD, on which its way between the saddles rests. The other methods have only the saddle that is highest in the main one.", "known_errors": ["The checks against measurements give mean differences, for r²SCAN+rVV10 unless another method is named. Our marks were set beforehand. A value's is in brackets, and changes between compositions or stresses have to be within 50% of their size, with 80% going the right way.", "The polarisation, against the remanent one of AlScN, AlBN, AlYN, AlGdN, GaScN and ZnMgO films: 7% off on 15 values (mark 10%); the changes are 37% off; 6 of 6 go the right way. This met our marks.", "The steepest slope of a uniform reversal's energy against its polarisation, in stress-free cells, against alloy films' coercive fields: 4.0 times as large on 9 values (mark 50%). This missed our marks. In clamped AlScN it's 6 times. Films switch by nuclei and moving walls.", "That slope's relative changes, against those of coercive fields: the changes are 39% off; 12 of 14 go the right way. This met our marks.", "Barriers have no measured values. Other dopants weren't checked, nor the effects of vacancies.", "VASP's r²SCAN+rVV10 differs by 1% on 6 barriers (of 228 meV per formula unit on average).", "In undoped crystals, on 24 barriers (of 409 meV per formula unit on average), the differences from the RPA are 3% for r²SCAN+rVV10, 4% for r²SCAN, 8% for PBEsol, 4% for LDA and 2% for HSE06.", "The free path is searched twice, the second time harder, and the lower sound one is kept. ", "Our DFT code warns that the Berry phases' mesh is coarse, but 2×2×4 k-points changed 7 polarisations by 0.2% at most.", "Another quasi-random arrangement of the dopants changed 12 uniform barriers by 4% on average, and 19 meV per formula unit at most."], "doubts": ["Some of these results are doubtful; see the notes after them."], "starting_state": {"r²SCAN+rVV10": {"a_A": 3.226, "c_A": 5.196, "c_over_a": 1.611, "mean_u": 0.3798, "least_and_most_buckling_of_a_column_A": [0.62, 0.63], "volume_per_cation_site_A3": 23.41, "by_element": {"Zn": {"coordination": 4.0, "bond_A": 1.966, "bader_charge_e": 1.29}, "Co": {"coordination": 4.0, "bond_A": 1.97, "bader_charge_e": 1.28}, "O": {"coordination": 4.0, "bond_A": 1.967, "bader_charge_e": -1.29}}, "moment_muB": 24.0}, "gap_eV": {"r²SCAN+rVV10": 0.02, "HSE06": 1.93}}, "uniform_reversal": {"by the layered hexagonal structure": {"motion": "Each buckled layer flattens, and buckles the other way.", "barrier_meV_per_formula_unit": {"r²SCAN+rVV10": 110.8, "r²SCAN": 122.6, "PBEsol": 126.1, "LDA": 119.8, "HSE06": 135.3}, "no_polarisation": {"r²SCAN+rVV10": "The gap falls under 0.15 eV on this route.", "r²SCAN": "The gap falls under 0.15 eV on this route.", "PBEsol": "The gap falls under 0.15 eV on this route.", "LDA": "The gap falls under 0.15 eV on this route."}, "reversed_state's_energy_meV_per_formula_unit": {"r²SCAN+rVV10": -0.2, "r²SCAN": -0.1, "PBEsol": -0.8, "LDA": -3.0}, "r²SCAN+rVV10": {"images": {"energy_meV_per_formula_unit": [0.0, 7.3, 25.8, 53.8, 82.5, 101.1, 111.1, 103.2, 82.1, 52.5, 25.6, 7.1, -0.2], "largest_force_left_eV_per_A": 0.07}}, "top": {"r²SCAN+rVV10": {"a_A": 3.416, "c_A": 4.429, "c_over_a": 1.297, "mean_u": 0.4956, "least_and_most_buckling_of_a_column_A": [0.02, 0.02], "volume_per_cation_site_A3": 22.38, "by_element": {"Zn": {"coordination": 4.4, "bond_A": 2.024, "bader_charge_e": 1.31}, "Co": {"coordination": 4.5, "bond_A": 2.028, "bader_charge_e": 1.3}, "O": {"coordination": 4.5, "bond_A": 2.025, "bader_charge_e": -1.31}}, "moment_muB": 24.0}, "gap_eV": {"r²SCAN+rVV10": 0.12, "HSE06": 2.07}}}}, "lowest_free_path_found": {"search": "PET-MAD relaxed 10 paths, towards 1 reversed state. The one that was kept, by its r²SCAN+rVV10 top, began as the route by the layered hexagonal structure, taken by single columns. It has 18 high summits in PET-MAD, of which r²SCAN+rVV10 refined 2.", "barrier_meV_per_formula_unit": {"r²SCAN+rVV10": 67.3, "r²SCAN": 62.3, "PBEsol": 59.2, "LDA": 66.3, "HSE06": 56.3}, "r²SCAN+rVV10": {"barrier_eV_per_cell": 3.23, "barrier_over_the_lowest_uniform_one": 0.61, "columns_at_the_top": {"under a fifth of the way": 18, "on their way": 1, "over four fifths of the way": 5}}, "top": {"r²SCAN+rVV10": {"a_A": 3.253, "c_A": 5.214, "c_over_a": 1.603, "mean_u": 0.436, "least_and_most_buckling_of_a_column_A": [-0.6, 0.64], "volume_per_cation_site_A3": 23.89, "by_element": {"Zn": {"coordination": 3.9, "bond_A": 1.963, "bader_charge_e": 1.29}, "Co": {"coordination": 4.0, "bond_A": 1.966, "bader_charge_e": 1.28}, "O": {"coordination": 3.9, "bond_A": 1.963, "bader_charge_e": -1.29}}, "moment_muB": 24.1}, "gap_eV": {"r²SCAN+rVV10": 0.01, "HSE06": 1.89}}}, "changes": {"from": "ZnO, stress-free", "the barrier to uniform reversal by the layered hexagonal structure, in meV per formula unit": {"r²SCAN+rVV10": 3.2, "r²SCAN": 3.8, "PBEsol": 4.4, "LDA": -4.6, "HSE06": 4.1, "methods_agree_on_the_sign": "no"}, "the barrier on the lowest free path found, in meV per formula unit": {"r²SCAN+rVV10": 0.4, "r²SCAN": 0.4, "PBEsol": -0.6, "LDA": -0.9, "HSE06": 0.6, "methods_agree_on_the_sign": "too close to tell"}}, "r²SCAN+rVV10_structure_at_the_top_by_the_layered_hexagonal_structure": {"cell_A": [[10.247, 0.0, 0.0], [0.0, 11.833, 0.0], [0.0, 0.0, 8.858]], "fractional_positions": {"Zn": "0.0002 0.0001 0.9711; 0.1671 0.2503 0.9712; 0.0003 0.1666 0.2207; 0.1666 0.4163 0.2197; 0.9996 0.0001 0.4713; 0.1666 0.2500 0.4710; 0.9999 0.1670 0.7219; 0.1670 0.4170 0.7218; 0.9996 0.4998 0.9715; 0.1686 0.7489 0.9706; 0.0002 0.6672 0.2201; 0.1676 0.9172 0.2206; 0.0006 0.5006 0.4710; 0.1650 0.7509 0.4711; 0.9994 0.6668 0.7220; 0.1657 0.9165 0.7216; 0.3332 0.9998 0.9688; 0.4996 0.2512 0.9697; 0.3334 0.1656 0.2210; 0.4996 0.4155 0.2229; 0.5005 0.2486 0.4725; 0.3332 0.1668 0.7213; 0.3346 0.5011 0.9704; 0.4969 0.7492 0.9711; 0.4984 0.9174 0.2210; 0.5028 0.7505 0.4702; 0.5017 0.9166 0.7219; 0.8337 0.2513 0.9720; 0.6666 0.1672 0.2201; 0.6669 0.0001 0.4697; 0.8334 0.2495 0.4715; 0.6673 0.1657 0.7234; 0.8335 0.4170 0.7200; 0.6660 0.4976 0.9714; 0.8338 0.7504 0.9715; 0.8338 0.9168 0.2215; 0.6670 0.5015 0.4707; 0.8320 0.7495 0.4707; 0.6666 0.6665 0.7251; 0.8324 0.9170 0.7215", "Co": "0.3333 0.9998 0.4774; 0.4993 0.4169 0.7136; 0.3334 0.6665 0.2281; 0.3330 0.4996 0.4656; 0.3333 0.6661 0.7123; 0.6664 0.0000 0.9769; 0.8337 0.4170 0.2270; 0.6665 0.6662 0.2124", "O": "0.0001 0.0000 0.2191; 0.1669 0.2500 0.2196; 0.0000 0.1667 0.4689; 0.1667 0.4168 0.4687; 0.9998 0.0003 0.7190; 0.1667 0.2500 0.7182; 0.0002 0.1669 0.9693; 0.1671 0.4169 0.9683; 0.0007 0.5004 0.2191; 0.1671 0.7501 0.2183; 0.9997 0.6669 0.4684; 0.1665 0.9170 0.4682; 0.9999 0.5002 0.7191; 0.1659 0.7503 0.7191; 0.0000 0.6668 0.9693; 0.1666 0.9164 0.9696; 0.3332 0.0001 0.2210; 0.4998 0.2498 0.2187; 0.3333 0.1666 0.4687; 0.5000 0.4162 0.4688; 0.3333 0.9996 0.7208; 0.5004 0.2491 0.7192; 0.3333 0.1665 0.9693; 0.4994 0.4166 0.9636; 0.3337 0.4995 0.2169; 0.4992 0.7510 0.2184; 0.3334 0.6672 0.4696; 0.5002 0.9169 0.4693; 0.3325 0.4997 0.7146; 0.5010 0.7499 0.7185; 0.3331 0.6659 0.9665; 0.4998 0.9164 0.9691; 0.6666 0.0000 0.2209; 0.8336 0.2499 0.2190; 0.6670 0.1666 0.4694; 0.8336 0.4167 0.4701; 0.6668 0.0001 0.7214; 0.8333 0.2505 0.7201; 0.6668 0.1670 0.9697; 0.8335 0.4171 0.9725; 0.6652 0.4985 0.2191; 0.8336 0.7504 0.2192; 0.6666 0.6665 0.4633; 0.8332 0.9165 0.4698; 0.6674 0.5005 0.7187; 0.8326 0.7498 0.7185; 0.6663 0.6663 0.9699; 0.8333 0.9169 0.9688"}}, "notes_on_the_results": {"doubts": ["In r²SCAN+rVV10 the wurtzite phase has almost no gap, for which these k-points are few.", "In images of the route by the layered hexagonal structure, our DFT code warned of lower_energy_magnetic_state.", "In the top of the route by the layered hexagonal structure our DFT code warned of lower_energy_magnetic_state.", "In r²SCAN+rVV10 the top of the route by the layered hexagonal structure has almost no gap, for which these k-points are few.", "In r²SCAN+rVV10 the free path's top has almost no gap, for which these k-points are few."]}, "run_times": ["one route's r²SCAN+rVV10 relaxations and elastic bands in our DFT code, with starts and steps from PET-MAD (96 atoms): 5,246 s on 8 vCPUs (AMD EPYC 9755).", "a search for paths with PET-MAD, and its r²SCAN+rVV10 saddles in our DFT code, 2 runs (96 atoms): 2,400 to 3,522 s each on 16 vCPUs (Intel Xeon 6975P-C, Intel Xeon Platinum 8488C).", "r²SCAN+rVV10 single points in our DFT code, with a search for lower electronic states and Bader charges (96 atoms): 5,077 s on 8 vCPUs (AMD EPYC 9755).", "the phases, bands and saddle relaxed again in r²SCAN, in our DFT code, with steps from PET-MAD (96 atoms): 2,131 s on 8 vCPUs (AMD EPYC 9755).", "r²SCAN single points in our DFT code, with a search for lower electronic states (96 atoms): 4,132 s on 8 vCPUs (AMD EPYC 9755).", "the phases, bands and saddle relaxed again in PBEsol, in our DFT code, with steps from PET-MAD (96 atoms): 2,181 s on 8 vCPUs (AMD EPYC 9755).", "PBEsol single points in our DFT code, with a search for lower electronic states (96 atoms): 2,289 s on 8 vCPUs (AMD EPYC 9755).", "the phases, bands and saddle relaxed again in LDA, in our DFT code, with steps from PET-MAD (96 atoms): 4,466 s on 8 vCPUs (AMD EPYC 9755).", "LDA single points in our DFT code, with a search for lower electronic states (96 atoms): 1,433 s on 8 vCPUs (AMD EPYC 9755).", "HSE06 single points in our DFT code, with a search for lower electronic states (96 atoms): 167 s on one H100.", "r²SCAN+rVV10 single points in our DFT code, with a search for lower electronic states and Berry phases (96 atoms): 3,371 s on 8 vCPUs (AMD EPYC 9755).", "r²SCAN single points in our DFT code, with a search for lower electronic states and Berry phases (96 atoms): 3,743 s on 8 vCPUs (AMD EPYC 9755).", "PBEsol single points in our DFT code, with a search for lower electronic states and Berry phases (96 atoms): 1,912 s on 8 vCPUs (AMD EPYC 9755).", "LDA single points in our DFT code, with a search for lower electronic states and Berry phases (96 atoms): 1,635 s on 8 vCPUs (AMD EPYC 9755)."]}